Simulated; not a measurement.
{"formula": "BaCuF5", "space_group": "Immm", "property": "dielectric response", "method": {"name": "r²SCAN perturbation theory, at 0 K", "program": "dft", "known_error": "In our tests against measurements, in r²SCAN, electronic permittivities under 5, in transition metals' compounds, were typically 10% off (4 crystals), and static ones under 20 were 4% off (85, mostly measured at room temperature)."}, "notes": ["In our tests on crystals that have gaps under 1.5 eV and no Pb or Bi, the electronic permittivity was up to 40% off.", "Our six compounds of Cu had electronic permittivities 15 to 38% too high.", "The indices and the reflectance, at normal incidence, hold well below the gap and above the vibrations, and the polarisability is by Clausius and Mossotti's relation. A single permittivity is a mean over directions, and the single index and the reflectance follow from the mean electronic permittivity. The principal indices are listed lowest first, and the birefringence is their spread.", "Tensors have x along a and y in the plane of a and b, and a Born tensor is that of the atom at its site's listed position, with a row for each direction of the field. An element's sites are numbered in the structure's order.", "The listed frequencies are harmonic, at Γ and transverse, with each degenerate set given once. Stability away from Γ wasn't calculated."], "caution": "Some of these results are doubtful; see the notes after them.", "structure": {"cell": {"a": 4.66, "b": 5.325, "c": 7.737}, "sites": [["Ba", "2a", 0, 0, 0], ["Cu", "2c", 0.5, 0.5, 0], ["F", "2d", 0.5, 0, 0.5], ["F", "8l", 0, 0.2389, 0.3419]], "relaxed_in": "r²SCAN", "starting_structure": "a calculated one from the Alexandria database"}, "values": {"static_permittivity": 10.3, "electronic_permittivity": 3.07, "ionic_permittivity": 7.27, "refractive_index": 1.75, "principal_refractive_indices": [1.532, 1.845, 1.861], "birefringence": 0.328, "reflectance_below_the_gap": 0.075, "electronic_polarisability_Å3_per_formula_unit": 9.36, "static_permittivity_tensor": [[11.8, 0, 0], [0, 8.16, 0], [0, 0, 11.1]], "electronic_permittivity_tensor": [[2.35, 0, 0], [0, 3.4, 0], [0, 0, 3.46]], "born_charges_e": [{"site": "Ba", "mean": 2.72, "tensor": [[2.5, 0, 0], [0, 3.11, 0], [0, 0, 2.54]]}, {"site": "Cu", "mean": 2.05, "tensor": [[1.88, 0, 0], [0, 2.33, 0], [0, 0, 1.95]]}, {"site": "F1", "mean": -1.37, "tensor": [[-1.48, 0, 0], [0, -1.69, 0], [0, 0, -0.95]]}, {"site": "F2", "mean": -0.85, "tensor": [[-0.73, 0, 0], [0, -0.94, 0.37], [0, 0.29, -0.89]]}], "infrared_active_frequencies_cm-1": [81, 91, 120, 167, 190, 216, 289, 309, 326, 645, 653], "permittivity_that_each_adds": [2.29, 2.14, 0.85, 0.11, 0.99, 0.59, 0.03, 0.04, 0.04, 0.11, 0.08], "other_optical_frequencies_cm-1": [71, 174, 208, 212, 328, 467, 562], "highest_polar_longitudinal_frequency_cm-1": 678}, "ground_state": {"method": "r²SCAN", "program": "dft", "energy_above_hull_meV_per_atom": 73, "magnetic_order": "none"}, "notes_on_the_results": {"notes": ["The least direct gap is only 0.39 eV in r²SCAN, whose gaps are usually too narrow, so the electronic permittivity and the figures that grow with it may be too large. In our tests r²SCAN's ε∞ was 7% above measurement in GaAs, but 29% in Cu₂O, whose band edge has d states.", "Of the 7.27 that the ions add to the mean permittivity, 2.29 comes from the vibration at 81 cm⁻¹ (kinetic energy 53% Ba, 28% F and 19% Cu), 2.14 from that at 91 cm⁻¹ (53% Ba, 32% F and 15% Cu) and 0.99 from that at 190 cm⁻¹ (55% F and 45% Cu). The polar vibrations' mean frequency, weighted by what each adds and taken over inverse squares, is 101 cm⁻¹.", "The lowest optical vibration's kinetic energy is 100% F, and the highest one's 61% F and 39% Cu.", "The structure's symmetry forbids piezoelectricity.", "The remaining notes are on the crystal's structure and ground state.", "Another structure of this formula, one built by analogy with a form of CuMgF₅, in space group P-1, lies 49 meV per atom below the crystal.", "In r²SCAN, a gap as narrow as this crystal's is often half the real one, or less."]}, "run_times": {"this_property": ["r²SCAN DFPT Γ-point phonons, permittivity and Born charges with their ground state (7 atoms, 384 k-points, further k-points of its own for the field's response): 40 s on 16 vCPUs (AMD EPYC)."]}}